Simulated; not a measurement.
{"material": "amorphous Ga₁O₁.₂₉N₀.₁₄ on 4H-SiC", "family": "amorphous insulators on GaN and silicon carbide", "design": {"channel": "4H-SiC", "host": "Ga", "guest": null, "share": 0.3, "nitrogen": 0.1}, "what": "one cell of amorphous Ga₁O₁.₂₉N₀.₁₄", "formula": "Ga51N7O66", "method": "Quenched from the melt with the learned potential PET-MAD, which also gave the vibrations, and relaxed with its cell in r²SCAN (our DFT code). The gap with vibrations is from one snapshot, so its difference from the gap at rest is noisy. A gap is at Γ. It passes over one filled level for every 20 anions, and up to as many empty ones that are spread over fewer than ten atoms. The optical permittivity is from r²SCAN in VASP.", "check_against_measurements": {"summary": "Barriers for holes were compared with 18 photoemission values from three groups, mostly of simple oxides on GaN. A change of insulator within one group's values was 0.63 eV off, against 1.03 eV for predicting no change, but among the metal oxides alone it was hardly better than predicting no change. Barriers for electrons failed the same check (1.6 eV off, no better than no change), and oxynitrides, the interface's own dipole and the other properties are unchecked.", "properties": {"barrier for holes": {"bar": "missed, with an error in a change of 0.63 eV, where 0.5 was allowed and predicting no change gives 1.03", "least_change_taken_as_resolved": "0.65 eV"}}, "failed": {"barrier for electrons": "an error in a change of 1.63 eV, against a bar of 0.50 and 1.60 for predicting no change"}}, "known_limit": "Against 12 measured cases on GaN and SiC, ten of this method's conduction edges were within about 0.8 eV, as often high as low. MgO's was about 3 eV too low, and that of an oxide of Al and Ti 1.5 eV too high. So a change in the barrier for electrons between insulators was no better than predicting none.", "caveats": ["By our own rule, a cell is partly crystallised if its cations' strongest Bragg peak is over half a perfect crystal's. Glassy ones have 0.15 to 0.4 of it, and some lie between.", "The hybrid's gaps of these glasses can miss those of real films by about 2 eV either way. Silica's is 9.9 eV against a measured 8.9 (Afanas'ev and Stesmans, 2000), and MgO's barriers on GaN are 2.3 eV for holes and 0.1 for electrons, against a measured 1.2 and 2.8 (Supardan and colleagues, 2019)."], "quench_ps": 14.7, "partly_crystallised": false, "density_g_cm3": 5.141, "optical_permittivity_zz": 3.747, "gap_ev": {"r2scan": 2.382, "hse06": 3.529, "dielectric_dependent_pbe0": 4.421, "dielectric_dependent_pbe0_with_vibrations": 4.067}, "cations": {"Ga": {"anions_around": 4.373, "median_bond_angstrom": 1.891}}, "largest_force_left_ev_angstrom": 0.053, "structure_from_learned_potential": {"lattice_angstrom": [[11.529, 0.0, 0.0], [0.0, 11.529, 0.0], [0.0, 0.0, 11.529]], "sites_fractional": [["O", 0.0981, 0.5957, 0.48], ["O", 0.4014, 0.9771, 0.2494], ["Ga", 0.6248, 0.2896, 0.2484], ["O", 0.7458, 0.0021, 0.063], ["Ga", 0.3655, 0.8714, 0.6848], ["O", 0.968, 0.9369, 0.0839], ["O", 0.5361, 0.8882, 0.0205], ["Ga", 0.8564, 0.919, 0.9675], ["Ga", 0.6209, 0.822, 0.9057], ["O", 0.9126, 0.1536, 0.2157], ["O", 0.8549, 0.2709, 0.5595], ["O", 0.1586, 0.9212, 0.9247], ["Ga", 0.6193, 0.4602, 0.0729], ["Ga", 0.946, 0.5229, 0.4565], ["O", 0.2343, 0.373, 0.4045], ["Ga", 0.4074, 0.1294, 0.1757], ["O", 0.1557, 0.0337, 0.3541], ["Ga", 0.8207, 0.6357, 0.9815], ["O", 0.9899, 0.1741, 0.9715], ["Ga", 0.3694, 0.7525, 0.4435], ["O", 0.2285, 0.8197, 0.4041], ["O", 0.6762, 0.7963, 0.1798], ["O", 0.8637, 0.6317, 0.136], ["Ga", 0.185, 0.3822, 0.1002], ["O", 0.2653, 0.3319, 0.9656], ["O", 0.5699, 0.1542, 0.163], ["Ga", 0.6909, 0.6324, 0.5354], ["O", 0.2691, 0.5072, 0.6295], ["N", 0.7813, 0.7804, 0.9113], ["N", 0.4009, 0.1025, 0.0148], ["O", 0.1285, 0.6333, 0.251], ["Ga", 0.6143, 0.5704, 0.8173], ["Ga", 0.3696, 0.6892, 0.9326], ["O", 0.1838, 0.2837, 0.6681], ["O", 0.391, 0.6424, 0.3278], ["O", 0.8131, 0.3678, 0.8068], ["Ga", 0.8679, 0.8808, 0.4617], ["Ga", 0.1019, 0.8514, 0.0619], ["O", 0.2967, 0.4714, 0.177], ["O", 0.8456, 0.0393, 0.4806], ["Ga", 0.5113, 0.9657, 0.3676], ["O", 0.9253, 0.1851, 0.7599], ["Ga", 0.2403, 0.9491, 0.2515], ["Ga", 0.9935, 0.5553, 0.2038], ["O", 0.32, 0.7938, 0.8249], ["O", 0.9281, 0.9466, 0.829], ["Ga", 0.9772, 0.2828, 0.276], ["O", 0.0691, 0.3965, 0.8541], ["Ga", 0.4159, 0.5823, 0.6333], ["O", 0.53, 0.6884, 0.9018], ["Ga", 0.8601, 0.5129, 0.7414], ["O", 0.438, 0.0043, 0.7225], ["Ga", 0.5055, 0.3535, 0.6846], ["Ga", 0.2532, 0.0536, 0.9595], ["O", 0.9726, 0.5004, 0.6269], ["O", 0.6039, 0.1214, 0.8856], ["O", 0.924, 0.5691, 0.8806], ["N", 0.4786, 0.4994, 0.7625], ["O", 0.0632, 0.0627, 0.5932], ["Ga", 0.3821, 0.4347, 0.8937], ["Ga", 0.9415, 0.2995, 0.8773], ["O", 0.7015, 0.2425, 0.387], ["O", 0.6434, 0.8826, 0.7586], ["O", 0.5281, 0.0884, 0.4759], ["O", 0.0427, 0.234, 0.4156], ["Ga", 0.7726, 0.7814, 0.7308], ["Ga", 0.6943, 0.0993, 0.4688], ["O", 0.5332, 0.5801, 0.5226], ["N", 0.5217, 0.4014, 0.3187], ["O", 0.504, 0.3754, 0.9885], ["Ga", 0.1936, 0.2006, 0.3622], ["Ga", 0.5868, 0.0458, 0.034], ["O", 0.7165, 0.3638, 0.1458], ["Ga", 0.2827, 0.6379, 0.2019], ["Ga", 0.7811, 0.239, 0.7014], ["Ga", 0.5398, 0.7415, 0.1194], ["N", 0.7295, 0.6175, 0.7079], ["O", 0.0641, 0.4852, 0.0711], ["O", 0.2031, 0.8196, 0.1754], ["O", 0.6915, 0.1114, 0.646], ["Ga", 0.1433, 0.947, 0.4954], ["O", 0.3571, 0.7288, 0.6055], ["O", 0.6629, 0.0019, 0.3316], ["Ga", 0.589, 0.0357, 0.7404], ["Ga", 0.4178, 0.1964, 0.4548], ["O", 0.8494, 0.8561, 0.3032], ["Ga", 0.5445, 0.5621, 0.3321], ["Ga", 0.362, 0.3836, 0.2993], ["O", 0.6728, 0.6568, 0.3711], ["O", 0.4229, 0.3263, 0.5523], ["O", 0.4924, 0.845, 0.4586], ["Ga", 0.0186, 0.0741, 0.8312], ["O", 0.1216, 0.2688, 0.1948], ["N", 0.3512, 0.2146, 0.2988], ["O", 0.1778, 0.048, 0.112], ["O", 0.1073, 0.6588, 0.7628], ["O", 0.3818, 0.7113, 0.091], ["O", 0.5706, 0.5877, 0.1608], ["O", 0.4112, 0.2812, 0.7969], ["O", 0.23, 0.9387, 0.634], ["Ga", 0.0864, 0.7223, 0.3821], ["Ga", 0.0224, 0.1033, 0.1154], ["Ga", 0.7497, 0.9426, 0.2132], ["O", 0.787, 0.7866, 0.5665], ["Ga", 0.7303, 0.3548, 0.4953], ["O", 0.6956, 0.5356, 0.9522], ["O", 0.1, 0.7136, 0.9757], ["O", 0.0219, 0.8425, 0.4742], ["O", 0.2758, 0.1484, 0.5131], ["N", 0.1793, 0.1228, 0.8258], ["O", 0.2796, 0.558, 0.9177], ["O", 0.7855, 0.5006, 0.4895], ["Ga", 0.789, 0.7039, 0.2689], ["Ga", 0.2098, 0.1103, 0.658], ["O", 0.9273, 0.6513, 0.3509], ["Ga", 0.1876, 0.2876, 0.8289], ["Ga", 0.0842, 0.5573, 0.9194], ["Ga", 0.9566, 0.1535, 0.5218], ["Ga", 0.1208, 0.5735, 0.6335], ["Ga", 0.1583, 0.787, 0.8378], ["Ga", 0.4757, 0.2204, 0.9299], ["Ga", 0.2628, 0.3625, 0.558], ["O", 0.9534, 0.4358, 0.3101], ["O", 0.6551, 0.3395, 0.6388]]}, "structure_after_r2scan": {"lattice_angstrom": [[11.706, -0.352, 0.232], [-0.352, 11.621, -0.146], [0.232, -0.146, 11.198]], "sites_fractional": [["O", 0.098, 0.613, 0.4812], ["O", 0.386, 0.9768, 0.2368], ["Ga", 0.6185, 0.2814, 0.2456], ["O", 0.7583, 0.015, 0.055], ["Ga", 0.3641, 0.8725, 0.6972], ["O", 0.9497, 0.9443, 0.0839], ["O", 0.5388, 0.9112, 0.0378], ["Ga", 0.8581, 0.9268, 0.9538], ["Ga", 0.6376, 0.8228, 0.955], ["O", 0.911, 0.1363, 0.2243], ["O", 0.8505, 0.2749, 0.5467], ["O", 0.1572, 0.915, 0.9256], ["Ga", 0.6073, 0.4591, 0.077], ["Ga", 0.9511, 0.5314, 0.4554], ["O", 0.2322, 0.362, 0.4067], ["Ga", 0.3879, 0.1215, 0.1637], ["O", 0.1577, 0.0236, 0.3787], ["Ga", 0.811, 0.6407, 0.9858], ["O", 0.9648, 0.169, 0.9542], ["Ga", 0.3855, 0.7511, 0.4281], ["O", 0.2482, 0.8183, 0.4102], ["O", 0.6855, 0.7697, 0.1395], ["O", 0.8664, 0.6232, 0.1342], ["Ga", 0.1745, 0.3867, 0.0904], ["O", 0.2572, 0.3473, 0.9507], ["O", 0.5564, 0.1387, 0.1739], ["Ga", 0.7014, 0.6349, 0.5331], ["O", 0.2733, 0.5253, 0.6192], ["N", 0.7885, 0.7806, 0.9125], ["N", 0.3778, 0.1144, 0.0029], ["O", 0.1461, 0.6177, 0.2464], ["Ga", 0.6077, 0.5813, 0.8208], ["Ga", 0.3886, 0.7096, 0.9609], ["O", 0.1906, 0.2885, 0.6628], ["O", 0.3855, 0.6097, 0.3494], ["O", 0.8059, 0.361, 0.8046], ["Ga", 0.8751, 0.8832, 0.4613], ["Ga", 0.0857, 0.8695, 0.075], ["O", 0.2979, 0.4471, 0.1738], ["O", 0.8495, 0.0396, 0.4866], ["Ga", 0.5295, 0.9797, 0.3105], ["O", 0.9196, 0.1842, 0.7294], ["Ga", 0.2417, 0.9276, 0.2841], ["Ga", 0.9946, 0.5567, 0.2044], ["O", 0.3272, 0.7851, 0.835], ["O", 0.9223, 0.9442, 0.805], ["Ga", 0.9823, 0.2749, 0.2927], ["O", 0.056, 0.3945, 0.8495], ["Ga", 0.4222, 0.5938, 0.6353], ["O", 0.5371, 0.702, 0.9063], ["Ga", 0.8468, 0.5133, 0.739], ["O", 0.4458, 0.0042, 0.7179], ["Ga", 0.5054, 0.3589, 0.6811], ["Ga", 0.2358, 0.0604, 0.9561], ["O", 0.969, 0.5021, 0.6267], ["O", 0.6061, 0.1327, 0.8901], ["O", 0.9098, 0.5677, 0.88], ["N", 0.472, 0.5034, 0.7634], ["O", 0.067, 0.0634, 0.6127], ["Ga", 0.3832, 0.4508, 0.9084], ["Ga", 0.9296, 0.2932, 0.8651], ["O", 0.7033, 0.2418, 0.3775], ["O", 0.656, 0.8938, 0.7875], ["O", 0.5284, 0.0794, 0.4465], ["O", 0.0467, 0.2186, 0.4244], ["Ga", 0.7705, 0.7902, 0.7381], ["Ga", 0.6987, 0.0969, 0.4596], ["O", 0.543, 0.5761, 0.5237], ["N", 0.5167, 0.3825, 0.3224], ["O", 0.4945, 0.3744, 0.9877], ["Ga", 0.1994, 0.1831, 0.3915], ["Ga", 0.6095, 0.0565, 0.0367], ["O", 0.702, 0.3578, 0.1313], ["Ga", 0.298, 0.6051, 0.2071], ["Ga", 0.7653, 0.2447, 0.6905], ["Ga", 0.5365, 0.7369, 0.1869], ["N", 0.7288, 0.62, 0.7077], ["O", 0.0578, 0.4829, 0.0679], ["O", 0.1273, 0.8353, 0.223], ["O", 0.6799, 0.1135, 0.6373], ["Ga", 0.1382, 0.9412, 0.5211], ["O", 0.4017, 0.7486, 0.594], ["O", 0.6877, 0.0073, 0.3128], ["Ga", 0.5935, 0.0292, 0.7517], ["Ga", 0.4292, 0.1959, 0.4471], ["O", 0.8522, 0.8606, 0.2989], ["Ga", 0.5449, 0.5432, 0.3481], ["Ga", 0.359, 0.3667, 0.2951], ["O", 0.6806, 0.6512, 0.3631], ["O", 0.4257, 0.3316, 0.5448], ["O", 0.5067, 0.82, 0.3354], ["Ga", 0.0137, 0.0724, 0.7901], ["O", 0.0939, 0.2674, 0.1668], ["N", 0.342, 0.2031, 0.2988], ["O", 0.1546, 0.0462, 0.1058], ["O", 0.1225, 0.6391, 0.7796], ["O", 0.3836, 0.7283, 0.1284], ["O", 0.5445, 0.5737, 0.1767], ["O", 0.42, 0.2626, 0.7787], ["O", 0.2293, 0.933, 0.6525], ["Ga", 0.0935, 0.7298, 0.3631], ["Ga", 0.0215, 0.1246, 0.0987], ["Ga", 0.8188, 0.9928, 0.2105], ["O", 0.7829, 0.7915, 0.5661], ["Ga", 0.7367, 0.3586, 0.4847], ["O", 0.6833, 0.5401, 0.9547], ["O", 0.0852, 0.7158, 0.9942], ["O", 0.0226, 0.8378, 0.4791], ["O", 0.293, 0.1363, 0.5223], ["N", 0.167, 0.13, 0.827], ["O", 0.3036, 0.5737, 0.9623], ["O", 0.7907, 0.5066, 0.4841], ["Ga", 0.7901, 0.7128, 0.2532], ["Ga", 0.2305, 0.1122, 0.6697], ["O", 0.9394, 0.653, 0.3399], ["Ga", 0.174, 0.2947, 0.8242], ["Ga", 0.0588, 0.5589, 0.9221], ["Ga", 0.9548, 0.1558, 0.5492], ["Ga", 0.12, 0.5728, 0.6318], ["Ga", 0.1693, 0.7715, 0.861], ["Ga", 0.4707, 0.2193, 0.9191], ["Ga", 0.2752, 0.3759, 0.5584], ["O", 0.9592, 0.4289, 0.3155], ["O", 0.6541, 0.3465, 0.6314]]}, "run_times": ["r²SCAN and HSE06 on the channel's crystal in our DFT code (8 atoms): 8 s on 16 vCPUs (Intel Xeon).", "melt, quench and vibrations of the glass with PET-MAD, 6 runs (124 atoms): 2,705 to 3,780 s each on 4 vCPUs (AMD EPYC).", "r²SCAN relaxation of the glass in our DFT code, 6 runs (124 atoms): 162 to 2,187 s each on 16 vCPUs (AMD EPYC, Intel Xeon).", "levels of the glass in our DFT code, once with HSE06 and twice with dielectric-dependent PBE0, 6 runs (124 atoms): 413 to 1,172 s each on 16 vCPUs (AMD EPYC, Intel Xeon).", "melt and quench of the insulator on the channel with PET-MAD, 10 runs (296 atoms): 1,343 to 1,649 s each on 16 vCPUs (AMD EPYC).", "r²SCAN relaxation of the stack in our DFT code, 10 runs (392 atoms): 170 to 544 s each on 16 vCPUs (Intel Xeon)."]}